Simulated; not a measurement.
{"property": "binding energies and charge levels of a defect pair", "host": "SiGe, ordered as zinc blende (the real alloy is random)", "formula": "SiGe", "space_group": "F-43m", "defect": "P on a site of Si next to an interstitial F", "symbol": "P_Si–F_i", "method": "The defects' values and the gaps are calculated by DFT, and not measured. The main ones are the hybrid HSE06's, with r²SCAN's beside them where those were obtained. The program is the DFT code, a plane-wave PAW code, at 420 eV, with one mean-value k-point in each supercell. In every functional the cell is held at r²SCAN's lattice, and the host's sites and the distances between them are r²SCAN's. At each charge r²SCAN relaxed many starts in the small cell (sites, bonds made or broken, spins and random moves), and the best of those in the main cell. HSE06 then relaxed the best few at the charges that might be stable, with further starts where a carrier might settle on one atom. In the main cell the lowest states' energies add r²SCAN's change from that k-point to a 2×2×2 mesh. Charged cells have Kumagai and Oba's correction (Phys. Rev. B 89, 195205), by our own code, with the static permittivity. Band edges are the perfect crystal's in the same functional, a hybrid's from a coarse mesh plus r²SCAN's change to a fine one, and they aren't shifted to the measured gap. As a check of the size, r²SCAN's lowest structures were relaxed again in the large cell. There is no spin–orbit coupling, dispersion term or vibrational energy. Each run's spin is collinear and fixed. Open shells with no net spin were tried only on dangling bonds in a covalent crystal, or where some moments had turned over by themselves. Holes on separate anions were mostly tried only with parallel spins, so their net spin is undecided.", "known_error": "Against 60 measured levels of pairs, most of them in Si and none a deep one in an oxide, this method's HSE06 missed by 0.09 eV on average and by at most 0.42, so close levels or spins may be in the wrong order, and 14 of the 60 came out metastable or at or beyond a band's edge. Against 18 measured binding energies HSE06 missed by 0.21 eV on average and by at most 0.74, nearly always binding too strongly. Other functionals' values weren't checked against measurements. Levels in wide-gap oxides and nitrides are probably less sure, since they move with the share of exact exchange. The large cell moved about 95% of r²SCAN's levels and bindings by 0.09 eV or less, though it tends to move a layered host's further. Searching 61 defects again, with three times the random moves, found a lower state in HSE06 for 5 of them, by 0.2 to 0.5 eV, and at 7 of 183 stable charges.", "definitions": "The two parts are nearest neighbours of their kinds of site, and an interstitial lies beside its partner or on an atom beside it. A binding energy is the separate parts' energy less the pair's, so it's positive where they attract. At a fixed charge the parts share it in the cheapest way that their counted states allow, which may leave a hole (h⁺) or an electron (e⁻) to the crystal. At a given Fermi level each has its own stable charge, and electrons come and go at that level. A neutral defect is the lowest of its neutral state and its charged ones with their carriers given to the crystal, at the band's edge or self-trapped. Each charge has the lowest sites, shape and spin that were found for it, so a level may join states on unlike sites. Levels are thermodynamic. Stable charges, structures and unlabelled values are HSE06's. A level at or just beyond an edge is of a localised state, and may lie inside the real gap, above all where HSE06's is too narrow. Another functional's values are for the same charges, from its own valence band, and may lie outside its own gap. They're left out where no such state was obtained in it, or its lowest isn't counted. A state isn't counted if a carrier has over 30% of its weight spread on the far half of the atoms, so shallow, hydrogen-like levels are missing, and such a donor or acceptor shows as charged across the gap. Nor is one in which the host breaks down at an extreme charge, by joining its anions with more holes than the parts bring or by further atoms leaving their sites, though most that have a milder charge's shape do count, as do most pairs with v_O at +2. Such states weren't searched in full. A state's energy is its cell's less the perfect cell's, with its electrons exchanged at the valence band's top and no reservoir for its atoms. Its nearest atoms are in Å from its middle. An atom's moment is the spin in its share of the cell, which can be a neighbour's dangling bond's. A small v is a vacancy.", "notes_with_values_in_HSE06_unless_they_name_another_method": ["Some of these results are doubtful; see the notes after them."], "band_gap_eV": {"HSE06": 1.1, "r2SCAN": 0.77}, "binding_energies": {"at_fixed_charge": [{"reaction": "P_Si(+1) + F_i(+1) → P_Si–F_i(+2)", "binding_eV": {"HSE06": -0.28, "r2SCAN": -0.26, "r2SCAN_in_the_large_cell": -0.26}}, {"reaction": "P_Si(+1) + F_i(-1) → P_Si–F_i(0)", "binding_eV": {"HSE06": 0.33, "r2SCAN": 0.33, "r2SCAN_in_the_large_cell": 0.33}}], "by_fermi_level_in_HSE06": [{"fermi_level": "the valence band's top", "reaction": "P_Si(+1) + F_i(+1) → P_Si–F_i(+2)", "binding_eV": {"HSE06": -0.28}}, {"fermi_level": "mid-gap", "reaction": "P_Si(+1) + F_i(-1) → P_Si–F_i(0)", "binding_eV": {"HSE06": 0.33}}, {"fermi_level": "the conduction band's bottom", "reaction": "P_Si(+1) + F_i(-1) → P_Si–F_i(0)", "binding_eV": {"HSE06": 0.33}}], "between_neutral_defects_in_HSE06": {"binding_eV": {"HSE06": 1.42}, "with_their_carriers_in_the_crystal": ["P_Si(+1)", "F_i(-1)"]}}, "stable_charges_in_HSE06": [2, 0], "charge_transition_levels": [{"transition": "(+2/0)", "above_valence_band_eV": {"HSE06": 0.07, "r2SCAN": -0.16, "r2SCAN_in_the_large_cell": -0.15}, "below_conduction_band_in_HSE06_eV": 1.03}], "levels_of_metastable_charges_between": [{"transition": "(+2/+1)", "above_valence_band_eV": {"HSE06": 0.34, "r2SCAN": 0.11}, "below_conduction_band_in_HSE06_eV": 0.76}], "parts_alone": {"P_Si": {"stable_charges_in_HSE06": [1], "charge_transition_levels": []}, "F_i": {"stable_charges_in_HSE06": [1, -1], "charge_transition_levels": [{"transition": "(+1/-1)", "above_valence_band_eV": {"HSE06": 0.37, "r2SCAN": 0.14, "r2SCAN_in_the_large_cell": 0.15}, "below_conduction_band_in_HSE06_eV": 0.72}], "levels_of_metastable_charges_between": [{"transition": "(+1/0)", "above_valence_band_eV": {"HSE06": 0.83}, "below_conduction_band_in_HSE06_eV": 0.26}]}}, "states": [{"method": "HSE06, with r²SCAN's change to the finer mesh in its energy", "charge": 2, "stable_for_fermi_levels_eV": [0.0, 0.07], "net_spin_μB": 0, "structure": "One F lies between the sites, with 1 Si at 1.70 Å and 1 Ge at 1.95 Å. One P lies on a 4-fold site of Si, with 4 Ge at 2.36 to 2.43 Å and 1 F at 2.99 Å. Those two atoms are 2.99 Å apart. Of the host's other atoms, these have drawn apart: Ge–Si from 2.40 to 3.61 Å.", "energy_eV": {"HSE06": -927.098}, "of_which_Kumagai_Oba_correction_eV": 0.411, "nearest_atoms": ["F 1.05 -0.20 1.05", "P -1.05 0.20 -1.05", "Si 2.13 0.54 2.13", "Ge 0.06 -1.57 0.07", "Ge -2.42 -1.20 -2.41", "Ge -2.32 1.60 0.47", "Ge 0.47 1.60 -2.32", "Ge 3.36 1.72 0.48", "Ge 0.48 1.72 3.36", "Ge 3.29 -1.17 3.30", "Si 1.87 -2.64 -1.05", "Si -1.06 -2.64 1.87"]}, {"method": "HSE06, with r²SCAN's change to the finer mesh in its energy", "charge": 1, "stable_for_fermi_levels_eV": null, "net_spin_μB": 1, "structure": "One Ge lies between the sites, with 1 F at 2.21 Å, 1 P at 2.38 Å and 2 Si at 2.38 Å. One P lies on a 4-fold site of Si, with 4 Ge at 2.38 to 2.40 Å and 1 F at 3.00 Å. One F lies between the sites, with 1 Si at 1.64 Å. A 4-fold site of Ge is empty, 1.04 Å from the Ge, 2.54 Å from the P and 1.19 Å from the F. Its largest moments, in μB, are 0.35 on Ge.", "energy_eV": {"HSE06": -926.76}, "of_which_Kumagai_Oba_correction_eV": 0.112}, {"method": "HSE06, with r²SCAN's change to the finer mesh in its energy", "charge": 0, "stable_for_fermi_levels_eV": [0.07, 1.1], "net_spin_μB": 0, "structure": "One P lies on a 4-fold site of Si, with 4 Ge at 2.37 to 2.45 Å and 1 F at 2.57 Å. One F lies between the sites, with 1 Si at 1.84 Å. Those two atoms are 2.57 Å apart.", "energy_eV": {"HSE06": -926.962}, "of_which_Kumagai_Oba_correction_eV": 0, "nearest_atoms": ["P -0.79 -0.65 -0.79", "F 0.79 0.65 0.79", "Si 1.85 -0.40 1.85", "Ge -2.17 -1.99 -2.17", "Ge -2.14 0.79 0.63", "Ge 0.63 0.79 -2.14", "Ge 0.62 -2.07 0.62", "Si -0.74 2.18 2.05", "Si 2.05 2.18 -0.74", "Ge 0.61 0.81 3.51", "Ge 3.51 0.81 0.61", "Ge 0.64 3.58 0.64"], "next_state_found": {"method": "HSE06", "higher_by_eV": {"HSE06": 0.33}, "net_spin_μB": 0, "structure": "One F lies between the sites, with 4 Ge at 2.07 to 2.48 Å. One P lies on a 4-fold site of Si, with 4 Ge at 2.39 to 2.55 Å. Those two atoms are 4.62 Å apart."}}], "search": {"charges_tried": [-2, -1, 0, 1, 2, 3, 4], "r2SCAN_relaxations_in_the_small_cell": 383, "r2SCAN_relaxations_in_the_main_cell": 33, "HSE06_relaxations": 7}, "host_crystal": {"lattice": "relaxed in r²SCAN", "primitive_cell_Å": ["2.7725 -2.7725 0.0000", "-2.7725 0.0000 -2.7724", "2.7725 2.7725 0.0000"], "atoms_Å": ["Ge 2.7725 2.7725 0.0000", "Si 1.3863 -1.3863 -1.3862"], "static_permittivity_in_r2SCAN_xx_yy_zz": [13.0, 13.0, 13.0], "supercells": {"small": {"atoms": 64, "nearest_image_Å": 11.1}, "main": {"atoms": 216, "nearest_image_Å": 16.6, "matrix": [[3, 6, 3], [3, 0, 3], [3, 0, -3]], "k_point": [0.23, -0.23, -0.25]}, "large": {"atoms": 512, "nearest_image_Å": 22.2}}}, "notes_on_the_results": {"notes_with_values_in_HSE06_unless_they_name_another_method": ["P_Si–F_i(+2) is metastable: in r²SCAN the same atoms are 0.18 eV lower as another defect, which isn't counted and wasn't itself searched. There: One Ge lies 0.70 Å from a 4-fold site of Si, with 1 F at 2.01 Å and 3 Ge at 2.40 to 2.41 Å. One Si lies 0.52 Å from a 4-fold site of Ge, with 1 F at 1.68 Å, 1 P at 2.30 Å and 2 Si at 2.34 Å. One F lies between the sites, with 1 Si at 1.68 Å and 1 Ge at 2.01 Å. One P lies on a 4-fold site of Si, with 1 Si at 2.30 Å, 3 Ge at 2.37 to 2.44 Å and 1 F at 2.85 Å.", "P_Si(+1) is metastable: in r²SCAN the same atoms are 0.15 eV lower as another defect, which isn't counted and wasn't itself searched. There: One P lies on a 4-fold site of Ge, with 3 Si at 2.35 Å and 1 Ge at 2.43 Å. One Ge lies on a 4-fold site of Si, with 1 P at 2.43 Å and 3 Ge at 2.45 to 2.46 Å. Those two atoms are 2.43 Å apart.", "F_i(+1) is metastable: in r²SCAN the same atoms are 0.20 eV lower as another defect, which isn't counted and wasn't itself searched. There: One Si lies 0.56 Å from a 4-fold site of Ge, with 1 F at 1.76 Å, 2 Si at 2.33 Å and 1 Ge at 2.37 Å. One F lies between the sites, with 2 Si at 1.75 to 1.76 Å. One Ge lies on a 4-fold site of Si, with 1 Si at 2.37 Å and 3 Ge at 2.43 to 2.45 Å.", "In r²SCAN, at some Fermi levels, the atoms of F_i are lower as another defect of charge +1, which isn't counted. There: One Si lies 0.56 Å from a 4-fold site of Ge, with 1 F at 1.76 Å, 2 Si at 2.33 Å and 1 Ge at 2.37 Å. One F lies between the sites, with 2 Si at 1.75 to 1.76 Å. One Ge lies on a 4-fold site of Si, with 1 Si at 2.37 Å and 3 Ge at 2.43 to 2.45 Å."]}, "run_times": ["search of many r²SCAN relaxations, four at a time, in the small cell, 11 runs (64 to 65 atoms): 795 to 1,311 s each on 16 vCPUs (AMD EPYC).", "r²SCAN relaxation, in the main cell, 34 runs: 5 to 10 s each on one H100.", "HSE06 band edges, in the primitive cell (2 atoms): 12 s on 32 vCPUs (AMD EPYC).", "r²SCAN band edges, in the primitive cell, 2 runs (2 atoms): 7 to 19 s each on 32 vCPUs (AMD EPYC).", "HSE06 relaxation, in the main cell, 8 runs: 10 to 35 s each on one H100.", "r²SCAN single point, in the main cell on 2×2×2 k-points, 8 runs: 7 to 13 s each on one H100.", "r²SCAN single point, in the main cell, 3 runs: 4 to 6 s each on one H100.", "r²SCAN relaxation, in the large cell, 3 runs: 13 to 18 s each on one H100."]}